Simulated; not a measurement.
{"formula": "CaMg2Zn", "space_group": "Cmcm", "property": "Bader charges", "method": {"name": "r²SCAN, with Bader's analysis of the density", "program": "our DFT code", "known_error": "In our tests on over 100 crystals, our DFT code's and VASP's mean charges of an element differed by 0.01 e in the median, and by about 0.3 e at most, in perchlorates, where our DFT code's match a calculation with all the electrons."}, "notes": ["Sites are numbered by element in the order of the structure's list, and are given only where an element's atoms differ by 0.05 e or more.", "A Bader charge is not an oxidation state: in a salt it's usually smaller, and in an alloy it also counts how the atoms share the space.", "Our own script averages the atoms' charges, and gives any maximum of the density on a bond between two like atoms of a non-metal or metalloid to those atoms.", "Electrons between the atoms, as in an electride, count as an atom's unless the density has a maximum there."], "structure": {"cell": {"a": 3.679, "b": 22.108, "c": 4.803}, "sites": [["Ca", "4c", 0, 0.1124, 0.25], ["Mg", "4c", 0, 0.4627, 0.25], ["Mg", "4c", 0, 0.7423, 0.25], ["Zn", "4c", 0, 0.3379, 0.25]], "relaxed_in": "r²SCAN", "starting_structure": "a calculated one from the Alexandria database"}, "values": {"mean_charges_e": {"Ca": 1.3, "Mg": 0.6, "Zn": -2.5}, "charges_of_unlike_sites_e": {"Mg1": -0.01, "Mg2": 1.2}, "mean_basin_volumes_Å3": {"Ca": 16.4, "Mg": 18.9, "Zn": 43.6}}, "ground_state": {"method": "r²SCAN", "program": "our DFT code", "energy_above_hull_meV_per_atom": 64, "magnetic_order": "none"}, "notes_on_the_results": {"notes": ["The remaining notes are on the crystal's structure and ground state.", "The crystal lies 64 meV per atom above another structure of this formula, one from OQMD in space group Cmcm too but with its atoms arranged differently."]}, "run_times": {"this_property": ["Our DFT code, r²SCAN single point with Bader charges (8 atoms, 450 k-points): 46 s on 4 vCPUs (Intel Xeon)."]}}